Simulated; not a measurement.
{"formula": "Y2Fe2C3", "space_group": "C2/m", "property": "orbital make-up of the electronic states", "method": {"name": "r²SCAN, with Löwdin's projections of the states", "program": "our DFT code", "known_error": "In our tests on 61 crystals, our DFT code and VASP agreed within 0.05 eV on a centre and 1 point on a share nine times in ten, but another choice of orbitals often changes a share by 10 to 60% of itself, and typically moves a centre by 0.1 eV, or by 0.3 for an early metal's d and 0.7 for a metal's p."}, "notes": ["Our DFT code projects the states on free atoms' orbitals, made orthogonal by Löwdin's method, and our own script averages over energy, so counts and shares are approximate.", "A shell's centre is the mean energy of the middle 80% of its filled states, over all its element's atoms, and its marks are the means around their 10% and 90% points. Its count includes its share of the bonds, so a formally empty shell has one too.", "Energies are from the Fermi level, and states are counted down to −12 eV, or −17 for Y 4d and C 2p. A shell may have gaps between its marks, so its centre is a mean and needn't be a level. Weight in a distant band can pull a mark far out, and the centre too.", "Densities of states are of both spins, and are converged to about 5%, except beside narrow peaks and in dips. Those at the Fermi level are averaged over about 0.1 eV, so beside a steep edge they take in its tail.", "The rest of the states lies in shells that aren't named, such as most elements' outer s, or in no orbital, as between the atoms. Most metals' empty p shells aren't projected on, so their neighbours' counts and shares take in part of that weight.", "The d shell of Y is wide enough to take in part of the neighbours' states, so its weight in the filled states and at the Fermi level can be too high.", "The remaining notes are on the crystal's structure and ground state.", "r²SCAN puts the magnetic metals Cr, Fe and Co too low in energy beside many of their compounds, so one that has been made can seem unstable, most of all where that element is among its competing phases."], "caution": "The crystal's structure or ground state is in some doubt; see the notes after the results.", "structure": {"cell": {"a": 10.06, "b": 3.4, "c": 6.106, "beta": 123.85}, "sites": [["Y", "4i", 0.4301, 0, 0.6682], ["Fe", "4i", 0.2017, 0, 0.0842], ["C", "2a", 0, 0, 0], ["C", "4i", 0.1947, 0, 0.7525]], "relaxed_in": "r²SCAN", "starting_structure": "a calculated one from the Open Quantum Materials Database"}, "values": {"filled_shells": {"Y 4d": {"electrons_per_atom": 2.1, "centre_eV": null, "lower_mark_eV": null, "upper_mark_eV": -0.5}, "Fe 3d": {"electrons_per_atom": 6.7, "centre_eV": -2.81, "lower_mark_eV": -5.5, "upper_mark_eV": -0.7}, "C 2p": {"electrons_per_atom": 3.3, "centre_eV": -4.02, "lower_mark_eV": -5.5, "upper_mark_eV": -1.8}}, "states_at_the_fermi_level_per_eV_per_atom": 0.45, "mean_states_per_eV_per_atom_in_ranges_from_the_fermi_level": {"−1.5 to 0 eV": 0.6, "−0.3 to 0 eV": 0.52, "0 to 0.3 eV": 0.33, "0 to 1.5 eV": 0.52}, "shares_at_the_fermi_level_percent": {"Fe 3d": 52, "Y 4d": 25, "C 2p": 18, "the rest": 5}, "states_at_the_fermi_level_per_eV_per_atom_of_its_element": {"Y 4d": 0.39, "Fe 3d": 0.81, "C 2p": 0.19}}, "ground_state": {"method": "r²SCAN", "program": "our DFT code", "energy_above_hull_meV_per_atom": 117, "magnetic_order": "antiferromagnetic"}, "notes_on_the_results": {"notes": ["Part of Y 4d lies far down, among the s bands, which pull its lower mark down to −10.4 eV, and can pull its centre too, which comes out at −3.54 eV, so neither is given as a value.", "Within 1.5 eV of the Fermi level the density of states, per eV and atom and averaged over about 0.1 eV, is highest (0.86) at the lower end of that range. Within 1.5 eV of the Fermi level it is lowest (0.29) at +0.30 eV.", "The remaining notes are on the crystal's structure and ground state.", "DFT often gives a metal weak moments that the real one lacks, so this one's may not be real."]}, "run_times": {"this_property": ["Our DFT code, r²SCAN single point with density of states (28 atoms, 7×7×7 k-mesh, 12×12×12 k-mesh for the density of states, spin-polarised): 8.4 min on 16 vCPUs (Intel Xeon)."]}}